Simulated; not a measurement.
{"material": "amorphous B₄₈Al₂₉P₁₄Si₉ oxide", "nominal_atomic_percent": {"Al": 10.8, "B": 17.88, "O": 62.76, "P": 5.21, "Si": 3.35}, "how_its_cells_were_made": "The learned potential PET-MAD-S 1.6 cooled 6 melts of about 100 atoms (starting temperature 3400 to 4000 K) at 94 to 110 K/ps, with its pressure corrected to DFT's, to 45% of their starting temperature, and then to 300 K in a few ps. VASP, in r²SCAN+rVV10 without spin, then relaxed each glass's atoms and volume at 0 K. Springs kept the hot anions from pairing. So fast a quench leaves more disorder than a real glass has, and the composition may really crystallise or unmix.", "cell": "Number 3 of 6. One cell's values scatter about the glass's.", "atoms_in_the_cell": {"Al": 10, "B": 18, "O": 63, "P": 6, "Si": 3}, "structure": {"method": "A learned potential's quench, last relaxed in r²SCAN+rVV10 by our DFT code.", "cubic_cell_side_angstrom": 10.876, "positions_angstrom": {"Al": [[8.61, 3.87, 4.93], [9.27, 6.84, 4.0], [10.21, 10.49, 7.17], [3.33, 6.0, 9.03], [9.84, 4.84, 2.31], [9.47, 3.67, 10.36], [7.64, 1.19, 3.57], [10.63, 10.44, 3.93], [9.04, 9.09, 0.12], [4.62, 10.45, 1.02]], "B": [[1.06, 2.68, 0.39], [1.51, 6.06, 6.92], [4.78, 10.57, 3.92], [5.58, 1.43, 8.26], [6.68, 8.48, 9.83], [8.78, 5.78, 9.01], [3.26, 2.11, 1.42], [5.61, 8.96, 7.57], [3.11, 0.82, 7.94], [1.8, 10.25, 6.11], [10.31, 2.29, 3.41], [8.37, 9.32, 2.87], [7.58, 5.01, 0.15], [4.23, 3.67, 6.15], [7.18, 10.83, 1.18], [6.72, 3.35, 9.22], [6.5, 4.1, 6.87], [3.9, 9.17, 5.82]], "O": [[10.07, 8.8, 7.56], [4.72, 9.57, 4.84], [6.22, 7.88, 0.11], [9.72, 7.24, 5.63], [2.73, 6.21, 7.4], [6.2, 10.66, 0.28], [4.44, 0.63, 8.06], [6.8, 0.39, 4.88], [5.14, 10.32, 2.68], [3.09, 3.21, 6.79], [0.44, 6.73, 7.5], [7.83, 6.0, 9.96], [0.06, 1.11, 3.26], [5.12, 4.29, 6.92], [8.84, 4.72, 0.89], [8.85, 10.36, 3.63], [6.24, 2.46, 3.54], [2.28, 0.18, 7.1], [3.52, 9.11, 0.55], [8.81, 6.69, 7.9], [8.78, 0.23, 6.54], [4.27, 0.98, 4.31], [3.97, 2.73, 2.51], [4.15, 6.74, 1.14], [4.92, 5.9, 9.65], [10.87, 0.4, 8.57], [2.75, 4.28, 9.17], [6.58, 1.24, 7.39], [4.31, 3.41, 4.81], [5.68, 2.41, 9.2], [3.61, 0.97, 0.88], [7.12, 4.04, 5.7], [1.88, 7.54, 1.62], [2.23, 2.9, 1.04], [2.52, 9.25, 5.58], [6.64, 9.53, 6.88], [9.85, 4.1, 6.18], [0.8, 1.38, 10.74], [2.55, 7.17, 10.12], [7.43, 3.63, 10.36], [9.68, 4.81, 9.06], [5.7, 8.58, 8.85], [7.56, 1.03, 1.84], [8.77, 5.18, 3.77], [7.11, 3.98, 8.08], [0.19, 3.67, 0.21], [10.67, 3.46, 2.87], [10.6, 6.48, 2.75], [0.86, 3.48, 7.72], [0.46, 10.42, 5.7], [7.95, 8.88, 9.69], [2.53, 1.86, 8.73], [9.88, 10.59, 10.75], [1.23, 5.13, 5.89], [6.45, 5.37, 0.92], [9.4, 1.98, 9.81], [4.37, 8.71, 7.0], [0.87, 2.65, 5.32], [8.97, 2.32, 4.08], [0.29, 9.01, 3.12], [8.33, 8.05, 3.27], [10.28, 8.05, 0.71], [7.97, 9.59, 1.53]], "P": [[4.77, 2.36, 3.75], [9.95, 7.36, 7.13], [0.45, 3.77, 6.15], [10.43, 0.87, 9.96], [2.35, 3.26, 8.15], [3.04, 7.68, 0.6]], "Si": [[0.31, 7.85, 2.0], [5.5, 6.43, 0.17], [7.2, 0.09, 6.39]]}}, "density": {"method": "The volume that VASP's r²SCAN+rVV10 gave after the learned potential's quench.", "known_error": "It was 4% from the measured density (root mean square) in 45 oxide glasses and dense films.", "g_per_cm3": 2.25}, "thermal_conductivity": {"method": "Calculated by the harmonic theory of Allen and Feldman, in r²SCAN+rVV10 without spin, by our plane-wave PAW DFT code. That relaxed the cell's atoms again at its volume, to 0.003 eV/Å, and found its force constants by perturbation theory, at 500 eV and Γ. They were interpolated to 4×4×4 wavevectors, with the long-ranged forces of the Born charges. A mode's diffusivity sums its couplings to the others by the heat flux, and we gave that sum's delta function a Gaussian's standard deviation of 1.8 meV, which is four spacings of the lower half of the modes. The modes have Bose–Einstein statistics, and the structure is frozen at every temperature. Anharmonicity, the long free paths of sound waves, any electrons' heat and a film's interfaces are left out.", "known_error": "It usually reads low, and it failed its check on films. For about 55 bulk oxide glasses at room temperature, it gave a median 0.8 of the measured value, and 0.65 to 1.1 for eight in ten. About a quarter of those were measured as diffusivities, which we multiplied by our own heat capacities. For 19 oxide and nitride films the median was 0.8 too, but that range was 0.5 to 1.6, and it predicted the changes between one laboratory's films no better than assuming none. In–Zn and In–Ga–Zn oxides read 0.45 to 0.75, and no oxide of Hf or Zr could be checked. Other temperatures are nearly unchecked, and the cold values can be much lower still, as Si₃N₄'s was at 100 K.", "at_300_k_w_per_m_k": 0.744, "along_x_y_and_z_at_300_k_w_per_m_k": [0.879, 0.693, 0.661], "by_temperature_w_per_m_k": {"100 K": 0.384, "150 K": 0.516, "200 K": 0.613, "250 K": 0.687, "300 K": 0.744, "400 K": 0.827, "500 K": 0.882, "600 K": 0.919}}, "dielectric_response": {"method": "Perturbation theory in r²SCAN+rVV10 by our DFT code, on a shifted 2×2×2 mesh, with the ions' part from the harmonic modes at Γ. One soft mode can dominate that part in a cell.", "known_error": "These weren't themselves checked against measurements. In 356 oxide cells both constants were a median 2% above those of a method in VASP, whose static constant erred by about 25% against measured oxides. That one was 1.6 to 1.8 times too high for five of nine films with much La or Zr, and only 0.4 to 0.6 of the four highest measured constants, those of Nb₂O₅, SrTa₂O₆, LaLuO₃ and a bismuth borate.", "electronic_dielectric_constant": 2.26, "static_dielectric_constant": 4.65, "mean_born_charges_e": {"Al": 2.77, "B": 2.25, "O": -1.57, "P": 3.53, "Si": 3.2}}, "run_times": ["r²SCAN+rVV10 relaxation, perturbation theory with a field and Allen–Feldman sums in our DFT code (100 atoms): 352 s on 16 vCPUs (AMD EPYC)."]}